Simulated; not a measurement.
{"formula": "Mg14ZrV", "space_group": "Amm2", "property": "electric field gradients and quadrupole couplings", "method": {"name": "r²SCAN", "program": "dft", "known_error": "In our tests on 74 crystals, none a known magnet or with a U, 83 quadrupole couplings lay typically 10% from the measured ones, but small ones can be far off, and in four salts with nearly degenerate d orbitals Fe's Mössbauer splittings were mostly 1.6 to 3 times too large."}, "notes": ["The gradients are for atoms at rest. Vzz is the tensor's principal value of largest size. A coupling is the size of eQVzz/h, for the isotope's tabulated quadrupole moment Q (Stone, IAEA, INDC(NDS)-0833, 2021). A site's number counts its element's sites in the structure's order.", "The gradients are those of the magnetic state, whose order, uneven filling of the orbitals or slight distortion can give a site a gradient or an asymmetry that the structure's symmetry forbids. Where it makes a site's atoms differ, the largest is given. An NQR line leaves out the hyperfine field of that order, which would split it.", "The remaining notes are on the crystal's structure and ground state.", "r²SCAN can give a metal moments that are too large, or that the real one lacks, and can choose the wrong order."], "caution": "Some of these results are doubtful; see the notes after them.", "values": {"sites": {"Mg1": {"Vzz_1e21_V_per_m2": 0.33, "asymmetry": 0.14, "isotope": "25Mg", "quadrupole_coupling_size_MHz": 1.59, "highest_NQR_line_MHz": 0.476}, "Mg2": {"Vzz_1e21_V_per_m2": 0.26, "asymmetry": 0.58, "isotope": "25Mg", "quadrupole_coupling_size_MHz": 1.26, "highest_NQR_line_MHz": 0.356}, "Mg3": {"Vzz_1e21_V_per_m2": -0.64, "asymmetry": 0.29, "isotope": "25Mg", "quadrupole_coupling_size_MHz": 3.09, "highest_NQR_line_MHz": 0.912}, "Mg4": {"Vzz_1e21_V_per_m2": -0.58, "asymmetry": 0.09, "isotope": "25Mg", "quadrupole_coupling_size_MHz": 2.79, "highest_NQR_line_MHz": 0.837}, "Mg5": {"Vzz_1e21_V_per_m2": 0.29, "asymmetry": 0.45, "isotope": "25Mg", "quadrupole_coupling_size_MHz": 1.4, "highest_NQR_line_MHz": 0.406}, "Mg6": {"Vzz_1e21_V_per_m2": -1.69, "asymmetry": 0.47, "isotope": "25Mg", "quadrupole_coupling_size_MHz": 8.13, "highest_NQR_line_MHz": 2.35}, "Mg7": {"Vzz_1e21_V_per_m2": -0.68, "asymmetry": 0.79, "isotope": "25Mg", "quadrupole_coupling_size_MHz": 3.25, "highest_NQR_line_MHz": 0.891}, "Zr": {"Vzz_1e21_V_per_m2": 2.8, "asymmetry": 0.8, "isotope": "91Zr", "quadrupole_coupling_size_MHz": 11.9, "highest_NQR_line_MHz": 3.25}, "V": {"Vzz_1e21_V_per_m2": -0.55, "asymmetry": 0.14, "Vzz_axis": "along b (towards a neighbouring Zr)", "isotope": "51V", "quadrupole_coupling_size_MHz": 0.694, "highest_NQR_line_MHz": 0.149}}}, "structure": {"cell": {"a": 10.166, "b": 6.226, "c": 11.131}, "sites": [["Mg", "2a", 0, 0, 0], ["Mg", "2a", 0, 0, 0.4992], ["Mg", "4c", 0.2487, 0, 0.6611], ["Mg", "4c", 0.2621, 0, 0.1574], ["Mg", "4d", 0, 0.248, 0.2493], ["Mg", "4e", 0.5, 0.2446, 0.7547], ["Mg", "8f", 0.2547, 0.2497, 0.9147], ["Zr", "2b", 0.5, 0, 0.5051], ["V", "2b", 0.5, 0, 0.9993]], "relaxed_in": "r²SCAN", "starting_structure": "a calculated one from the Alexandria database"}, "ground_state": {"method": "r²SCAN", "program": "dft", "energy_above_hull_meV_per_atom": 59, "magnetic_order": "antiferromagnetic"}, "notes_on_the_results": {"notes": ["At V, a coarser mesh of k-points changes the gradient by 17%.", "By Löwdin's projections, V's d orbitals hold 4.09 electrons, and dxy + dx²−y² − (dxz + dyz)/2 − dz² is +0.13, with z along the axis of Vzz. These counts move charge from anions to cations, so they compare only between sites with like neighbours, and to about 0.03 electron. A positive imbalance makes Vzz more positive, but uneven p orbitals, which aren't counted, often outweigh it.", "At Mg1, Mg2, Mg3, Mg4, Mg5, Mg6, Mg7 and Zr, a coarser mesh of k-points may change the gradient by up to a quarter, or by 0.04 × 10²¹ V/m² where it is small.", "Where the asymmetry is near 1, Vzz's sign and axis say little.", "The remaining notes are on the crystal's structure and ground state.", "Learned potentials relaxed some other structures of this formula and put them higher, and DFT didn't calculate them, so one may still be lower."]}, "run_times": {"this_property": ["r²SCAN single point with electric field gradients, 2 runs (32 atoms, spin-polarised): 96 s (80 k-points) and 1.8 min (144 k-points) on 16 vCPUs (AMD EPYC).", "r²SCAN single point (32 atoms, 324 k-points, spin-polarised): 3.5 min on 16 vCPUs (AMD EPYC).", "Together these used 1.8 vCPU-hours."]}}